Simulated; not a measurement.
{"formula": "K2PdSb2", "space_group": "Cmcm", "property": "relaxed structure and formation energy", "method": {"name": "r²SCAN+rVV10", "program": "dft"}, "notes": ["A learned potential took the relaxation's first steps, and DFT finished it. No distortion of lower symmetry was looked for, except any that an order of spins or orbitals brings, so the crystal may be unstable against one.", "The values with spin–orbit coupling rest on a further run, with no atom moved. All the others leave it out.", "The hull is built from a list of measured and predicted phases of these elements, in the same method. Most of those were relaxed by a learned potential and then loosely by DFT, which in a few left the potential's cell as it was.", "In our tests the cohesive energies of 22 transition metals missed by 0.4 eV per atom on average, and a compound carries its elements' errors in proportion.", "A label such as K1 counts that element's sites, in the structure's order.", "The formation energy is relative to bcc K, fcc Pd (ferromagnetic in r²SCAN+rVV10, unlike the real metal; the moments lower that metal by about 10 meV per Pd atom) and rhombohedral Sb.", "Our list of phases has no other structure of this formula, so none was compared.", "Without spin–orbit coupling, a narrow gap in r²SCAN+rVV10 of a compound of Sb, Te, Hg or Tl can be too wide as well as too narrow."], "structure": {"cell": {"a": 7.003, "b": 14.514, "c": 6.299}, "sites": [["K", "4c", 0, 0.1958, 0.25], ["K", "4c", 0, 0.5951, 0.25], ["Pd", "4a", 0, 0, 0], ["Sb", "8g", 0.2004, 0.8879, 0.25]], "relaxed_in": "r²SCAN+rVV10", "before_relaxation": {"source": "a calculated one, made by putting other elements into a structure from the Materials Project or the Crystallography Open Database and relaxing it with the learned potential PET-OMat", "space_group": "Cmcm", "cell": {"a": 7.045, "b": 14.802, "c": 6.444}, "sites": [["K", "4c", 0, 0.197, 0.25], ["K", "4c", 0, 0.5942, 0.25], ["Pd", "4a", 0, 0, 0], ["Sb", "8g", 0.2013, 0.8897, 0.25]]}}, "values": {"formation_energy_eV_per_atom": -0.57, "energy_above_hull_meV_per_atom": 0, "cohesive_energy_eV_per_atom": 2.95, "band_gap_eV": 0.85, "gap_is_direct": false, "least_direct_gap_eV": 0.87, "density_g_per_cm3": 4.44, "volume_Å3_per_atom": 32.01, "magnetic_order": "none", "formation_energy_with_spin_orbit_eV_per_atom": -0.569, "band_gap_with_spin_orbit_eV": 0.85, "least_direct_gap_with_spin_orbit_eV": 0.87, "dimensions_of_bonding": 3, "is_polar": false, "nearest_neighbours_Å": {"Pd–Sb": 2.66, "K–Pd": 3.25, "K–Sb": 3.49}, "neighbours": {"K1": "2 Pd at 3.25 Å, 6 Sb (2 at 3.49 and 4 at 3.66 Å) and 4 K (2 at 3.79 and 2 at 4.37 Å)", "K2": "6 Sb (2 at 3.67 and 4 at 3.79 Å), 6 K (2 at 3.79, 2 at 4.19 and 2 at 4.37 Å) and 4 Pd at 4.08 Å [2 more Sb at 4.47 Å]", "Pd": "4 Sb at 2.66 Å, 2 Pd at 3.15 Å and 6 K (2 at 3.25 and 4 at 4.08 Å)", "Sb": "2 Pd at 2.66 Å, 1 Sb at 2.81 Å and 6 K at 3.49 to 3.79 Å [1 more K at 4.47 Å]"}, "lowest_mixture_of_other_formulas": [{"formula": "KPdSb", "space_group": "Cmcm", "share_of_atoms": 0.6, "formation_energy_eV_per_atom": -0.552, "structure_is_from": "Alexandria"}, {"formula": "KSb", "space_group": "P2_1/c", "share_of_atoms": 0.4, "formation_energy_eV_per_atom": -0.567, "structure_is_from": "the Materials Project"}], "energy_above_that_mixture_meV_per_atom": -12}, "notes_on_the_results": {"notes": ["The relaxed crystal is itself among the listed phases, one built by analogy with a form of K₂PdAs₂.", "No moments survive from a start with parallel spins.", "The band gap is indirect, from a point near k = (0.61, 0, 0) to a point near k = (0.5, 0.45, 0.44). The least direct gap lies at a point near k = (0.49, 0, 0). Here k is in the reciprocal axes of the conventional cell."], "on_the_method": {"known_error": "On compounds with a large volume per atom in our tests, it missed measured formation enthalpies by 0.06 eV per atom and volumes by 1.7% on average. Its competing phases and elements may have used any of our builds. Put on one zero, their energies agreed within 0.13 meV per atom in nine of ten, but about one magnetic run in fifty ended in another state."}}, "run_times": {"relaxation_and_ground_state": ["The learned potential PET-MAD, first guess at the structure, which DFT may not use (10 atoms): 11 s on 4 vCPUs (Intel Xeon).", "r²SCAN+rVV10 single point, 3 runs (10 atoms): from 14 s (48 k-points) to 26 s (36 k-points, spin-polarised) on 4 vCPUs (Intel Xeon), summing to 61 s.", "r²SCAN+rVV10 relaxation (10 atoms, 72 k-points, 6 steps): 7 s on 16 vCPUs (AMD EPYC).", "r²SCAN+rVV10 single point with band energies, 2 runs (10 atoms, 90 k-points): 9 s (bands at 50 k-points) and 10 s (bands at 91 k-points) on 16 vCPUs (AMD EPYC).", "r²SCAN+rVV10 single point with band energies (10 atoms, 90 k-points, bands at 24 k-points): 14 s on 4 vCPUs (AMD EPYC).", "r²SCAN+rVV10+SOC single point with band energies (10 atoms, 48 k-points, bands at 11 k-points): 13 s on 16 vCPUs (AMD EPYC).", "Together these used 16 vCPU-minutes."]}}